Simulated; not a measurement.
{"film": "amorphous Ga–Zn oxide (Ga:Zn = 1:2)", "defect": "one added H", "method": "Plane-wave PAW DFT in VASP 6.6.1, with the potentials In_d, Ga_d_GW, Zn, O and H, at 450 eV, in a periodic amorphous cell of about 72 metal atoms, made self-consistent at the one k-point (¼, ¼, ¼). Each run begins with a rough one in PBEsol, which in a charged cell gives a BRMIX warning, as it starts from neutral atoms. Every run is a single point at a structure that r²SCAN relaxed in our DFT code, in a cell that a learned potential had quenched. A defect's structure is a minimum from a search about one site. It needn't be the lowest there, nor its charge the stable one. The cell has one defect for about 100 O, and a uniform background cancels any charge. Its O are matched to the perfect film's by the least movement, which also names any vacant site, and a distance from the defect is from the nearest of that site and its H. The O K edge is the absorption of X-rays by one O's 1s electron, in the dipole approximation, as the mean of three polarisations. The cell is made self-consistent, without spin, with a whole 1s electron or half of one taken from that O and from the cell, in the meta-GGA r²SCAN or LAK. With that density held, the empty levels are found at four special k-points. A line's energy is its level, plus the cost in total energy of the whole hole in the same functional, plus one constant for each method, which puts crystalline ZnO's highest peak at 537.6 eV, the median of seven published spectra, which span 1.1 eV. Lines are Gaussians, 1 eV wide at half height, and there are no vibrations or excitations of a second electron. Everything is for 528 to 548 eV. The edge is where the cross-section first reaches 0.25 Mb, the mean energy is weighted by it, and a peak is a maximum that stands out by 3% of the highest. An initial-state shift is the depth of r²SCAN's 1s level with no hole, less the mean in the perfect cell. For that, the levels of the half of the atoms that lie furthest from the defect are aligned with the perfect cell's. The O is the hydroxyl's, or at a vacancy the one within 4 Å whose level the vacancy changes most, up or down. It's compared with the O at the same site of the perfect film. A film's spectrum would be the mean over all its O. The initial-state shifts aren't corrected for the charged defect's periodic images or background. In, Ga and Zn count as bonded to O within 2.65, 2.35 and 2.5 Å, and to H within 2.45, 2.2 and 2.25, and H to O within 1.3. Sites with no such form, which can be most of them, give no value. Two sites that lead to one form count once, and a quantity is over those that have it in all its methods.", "film's_making": "The film is modelled by 7 cubic, periodic and stoichiometric cells of 156 atoms, with no surface and no hydrogen of their own. A learned potential cooled each from a melt, at 30 K/ps from 1,900 to 700 K, at no pressure. Most compositions were cooled more slowly, but those like this one then tend to crystallise. 1 more of this film's cells was dropped for beginning to crystallise. r²SCAN relaxed the cells to zero pressure, though a cube keeps a shear stress of about 1 GPa, and aged them: it put a vacancy (neutral, and +2) or a proton at each O, or a hydride beside each metal atom, relaxed, undid that and relaxed again, and kept any form that was over 0.04 eV lower with no O–O or metal–metal bond. A wider search can still find lower ones. A sputtered or ALD film isn't made so, and its structure may differ.", "known_errors": "At three sites in r²SCAN with a whole hole, a 3×3×3 mesh in place of the four k-points changed the cross-section by 1% on average, and moved the edge and peaks by at most 0.1 eV, though a faint peak can come or go. No larger cell was tried, and no second code has repeated a spectrum.", "lab_check": "Six measured peaks of crystalline β-Ga₂O₃, In₂O₃ and Mg(OH)₂ were compared with our nearest ones. On the scale that we had fixed beforehand, from the highest peaks of ZnO and MgO, r²SCAN's with a whole hole were 1.0 eV off on average, or 30% of the peaks' spacing, which misses our bar of 15%. That matched different peaks of MgO, so after seeing the spectra we set the scale here on ZnO alone. On it the miss is 0.5 eV (15%) with a whole hole in either functional, which is no fresh test. Half a hole does as well on the oxides, but gives no separate first peak in the hydroxide. The heights weren't checked, and we found no measured spectrum of a film like these or of a defect.", "summary_of": "O K edges", "density_g/cm³": 5.14, "cells": 7, "the change from the perfect film in the edge of a hydroxyl's O at charge +1, in eV": {"values": 27, "how_many_of_those_are_of_a_form_that": {"leaves a lasting rearrangement of the film": 14, "lies over another that a wider search found at its site": 1}, "mean": {"r²SCAN, whole hole": 1.75, "r²SCAN, half a hole": 1.97, "LAK, whole hole": 1.81}, "standard_deviation": {"r²SCAN, whole hole": 0.34, "r²SCAN, half a hole": 0.4, "LAK, whole hole": 0.35}, "least": {"r²SCAN, whole hole": 1.07, "r²SCAN, half a hole": 1.21, "LAK, whole hole": 1.13}, "most": {"r²SCAN, whole hole": 2.51, "r²SCAN, half a hole": 2.78, "LAK, whole hole": 2.67}, "mean_by_the_atom's_neighbours,_or_for_a_hydroxyl's_H_by_its_O's": {"GaZn (7 values)": {"r²SCAN, whole hole": 1.62, "r²SCAN, half a hole": 1.77, "LAK, whole hole": 1.73}, "GaZn2 (6 values)": {"r²SCAN, whole hole": 1.74, "r²SCAN, half a hole": 1.92, "LAK, whole hole": 1.75}, "Zn2 (3 values)": {"r²SCAN, whole hole": 1.67, "r²SCAN, half a hole": 2.02, "LAK, whole hole": 1.72}, "Zn3 (9 values)": {"r²SCAN, whole hole": 1.89, "r²SCAN, half a hole": 2.15, "LAK, whole hole": 1.97}}}, "the change from the perfect film in the mean energy of a hydroxyl's O at charge +1, in eV": {"values": 27, "how_many_of_those_are_of_a_form_that": {"leaves a lasting rearrangement of the film": 14, "lies over another that a wider search found at its site": 1}, "mean": {"r²SCAN, whole hole": 0.83, "r²SCAN, half a hole": 1.29, "LAK, whole hole": 0.86}, "standard_deviation": {"r²SCAN, whole hole": 0.22, "r²SCAN, half a hole": 0.25, "LAK, whole hole": 0.24}, "least": {"r²SCAN, whole hole": 0.29, "r²SCAN, half a hole": 0.64, "LAK, whole hole": 0.31}, "most": {"r²SCAN, whole hole": 1.2, "r²SCAN, half a hole": 1.74, "LAK, whole hole": 1.24}, "mean_by_the_atom's_neighbours,_or_for_a_hydroxyl's_H_by_its_O's": {"GaZn (7 values)": {"r²SCAN, whole hole": 0.86, "r²SCAN, half a hole": 1.3, "LAK, whole hole": 0.91}, "GaZn2 (6 values)": {"r²SCAN, whole hole": 0.84, "r²SCAN, half a hole": 1.22, "LAK, whole hole": 0.88}, "Zn2 (3 values)": {"r²SCAN, whole hole": 0.9, "r²SCAN, half a hole": 1.45, "LAK, whole hole": 0.93}, "Zn3 (9 values)": {"r²SCAN, whole hole": 0.79, "r²SCAN, half a hole": 1.3, "LAK, whole hole": 0.81}}}, "the edge of a hydroxyl's O at charge +1, in eV": {"values": 27, "how_many_of_those_are_of_a_form_that": {"leaves a lasting rearrangement of the film": 14, "lies over another that a wider search found at its site": 1}, "mean": {"r²SCAN, whole hole": 533.77, "r²SCAN, half a hole": 533.96, "LAK, whole hole": 533.73}, "standard_deviation": {"r²SCAN, whole hole": 0.31, "r²SCAN, half a hole": 0.37, "LAK, whole hole": 0.31}, "least": {"r²SCAN, whole hole": 533.27, "r²SCAN, half a hole": 533.39, "LAK, whole hole": 533.17}, "most": {"r²SCAN, whole hole": 534.28, "r²SCAN, half a hole": 534.61, "LAK, whole hole": 534.32}, "mean_by_the_atom's_neighbours,_or_for_a_hydroxyl's_H_by_its_O's": {"GaZn (7 values)": {"r²SCAN, whole hole": 533.75, "r²SCAN, half a hole": 533.89, "LAK, whole hole": 533.76}, "GaZn2 (6 values)": {"r²SCAN, whole hole": 533.91, "r²SCAN, half a hole": 534.16, "LAK, whole hole": 533.87}, "Zn2 (3 values)": {"r²SCAN, whole hole": 533.43, "r²SCAN, half a hole": 533.69, "LAK, whole hole": 533.37}, "Zn3 (9 values)": {"r²SCAN, whole hole": 533.76, "r²SCAN, half a hole": 533.91, "LAK, whole hole": 533.71}}}, "the mean energy of a hydroxyl's O at charge +1, in eV": {"values": 27, "how_many_of_those_are_of_a_form_that": {"leaves a lasting rearrangement of the film": 14, "lies over another that a wider search found at its site": 1}, "mean": {"r²SCAN, whole hole": 539.48, "r²SCAN, half a hole": 540.24, "LAK, whole hole": 539.45}, "standard_deviation": {"r²SCAN, whole hole": 0.29, "r²SCAN, half a hole": 0.3, "LAK, whole hole": 0.31}, "least": {"r²SCAN, whole hole": 538.66, "r²SCAN, half a hole": 539.31, "LAK, whole hole": 538.59}, "most": {"r²SCAN, whole hole": 540.01, "r²SCAN, half a hole": 540.72, "LAK, whole hole": 539.95}, "mean_by_the_atom's_neighbours,_or_for_a_hydroxyl's_H_by_its_O's": {"GaZn (7 values)": {"r²SCAN, whole hole": 539.48, "r²SCAN, half a hole": 540.25, "LAK, whole hole": 539.47}, "GaZn2 (6 values)": {"r²SCAN, whole hole": 539.6, "r²SCAN, half a hole": 540.35, "LAK, whole hole": 539.58}, "Zn2 (3 values)": {"r²SCAN, whole hole": 539.49, "r²SCAN, half a hole": 540.26, "LAK, whole hole": 539.45}, "Zn3 (9 values)": {"r²SCAN, whole hole": 539.34, "r²SCAN, half a hole": 540.1, "LAK, whole hole": 539.3}}}}